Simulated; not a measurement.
{"formula": "Hf2Mn", "space_group": "Fd-3m", "property": "electron–phonon coupling and superconductivity", "method": {"name": "An attempt at harmonic phonons and their coupling to the electrons by linear response in r²SCAN, without spin–orbit coupling, and then at the isotropic Eliashberg equations, with an assumed μ* of 0.13, the conventional value (arXiv:cond-mat/9604124), which we take at the phonons' root mean square energy", "program": "dft", "known_error": "In our tests on 39 superconductors it gave 0.3 to 5.5 times the measured transition temperature, and typically 1.3 times, on 20 its λ was typically 1.5 times the value inferred from experiment, and a few metals that hardly superconduct, or don't, got transitions of up to 12 K."}, "notes": ["The remaining notes are on the crystal's structure and ground state.", "r²SCAN can give a metal moments that are too large, or that the real one lacks, and can choose the wrong order.", "r²SCAN's large moments on Mn made several metals' volumes over 5% too large in our tests."], "caution": "Some of these results are doubtful; see the notes after them.", "values": {"electron_phonon_coupling_lambda": null, "superconducting_temperature_K": null}, "structure": {"origin_choice": 2, "cell": {"a": 12.25}, "sites": [["Hf", "16c", 0, 0, 0], ["Hf", "48f", 0.4363, 0.125, 0.125], ["Mn", "32e", 0.2113, 0.2113, 0.2113]], "relaxed_in": "r²SCAN", "starting_structure": "a calculated one from the Materials Project"}, "ground_state": {"method": "r²SCAN", "program": "dft", "energy_above_hull_meV_per_atom": 37, "magnetic_order": "antiferromagnetic"}, "notes_on_the_results": {"notes": ["No value is given. The ground state has moments, which a run in PBEsol didn't keep, and this calculation is of the crystal without them.", "The run's numbers follow all the same. They may be far off.", "The DFT code relaxed the crystal again in r²SCAN, where its volume is 7.2% smaller. Linear response gave its harmonic phonons and their coupling to the electrons, on a mesh that stands for a supercell 12 Å wide. The electrons' smearing of 0.4 eV, with which the phonons were calculated, can hide a weak charge-density wave. For the sums over the Fermi surface, the phonons and their coupling were interpolated onto a much denser mesh.", "Coupling: λ = 0.16, with 0.42 states per eV per atom at r²SCAN's Fermi level. The density of states is averaged over much less than 0.1 eV, and a mean over that range differs from it. The phonons that couple have a logarithmic mean of 15.9 meV and a root mean square of 19.2 meV, so λ⟨ω²⟩ = 60 meV². That product goes inversely as the mass of the atoms that move, so it weighs light atoms most, and compares the strength of scattering only between crystals of like masses. The highest phonon is 30.7 meV.", "Phonons under 19.7 meV give half of λ. By wavevector, the 42% of the zone that couples most strongly gives half. The three lowest of the 72 branches give 9%. By the atoms that move, Hf gives 0.10 and Mn gives 0.06.", "Transition: the isotropic Eliashberg equations give none down to 0.1 K with an assumed repulsion of μ* = 0.13, or even 0.10.", "The coupling makes the electrons 1 + λ = 1.16 times as heavy, and with that their heat capacity over the temperature is γ = 3.42 mJ/(mol K²) per formula unit. The bands alone give a plasma energy of E = 1.5 eV and a Fermi speed of v = 0.19 × 10⁶ m/s, in the mean over directions. With no isotropic transition, no gap, penetration depth or coherence length is given.", "With an eighth of the points on the mesh for the Fermi surface, λ comes out 2% lower. The density of states on the mesh for the Fermi surface is 3% below the converged one, so λ is probably about as much too low. The figure that is given for the states at the Fermi level is the converged one, and not the mesh's. The phonons' own mesh wasn't refined. At q = (0.5, 0.5, 0.5) in the reciprocal axes of the cell that is given, where a distortion would double the primitive cell, the phonons are merely interpolated, so an instability there could be missed.", "The remaining notes are on the crystal's structure and ground state.", "Learned potentials relaxed some other structures of this formula and put them higher, and DFT didn't calculate them, so one may still be lower.", "In its magnetic order, a distortion strains the crystal by up to 0.4% and shifts atoms by up to 0.03 Å, which is averaged out in the structure that is given."]}, "run_times": {"this_property": ["r²SCAN single point, 2 runs (24 atoms): 16 s (3×3×3 k-mesh) and 55 s (6×6×6 k-mesh) on 4 vCPUs (AMD EPYC).", "r²SCAN relaxation (24 atoms, 5×5×5 k-mesh, 6 steps): 17 s on 16 vCPUs (AMD EPYC).", "r²SCAN DFPT electron–phonon coupling with its ground state, Boltzmann resistivity and Eliashberg equations (24 atoms, 108 k-points, 4-point q-mesh, 2,048-point fine k- and q-mesh): 1.9 h on 60 vCPUs (Intel Xeon).", "Together these used 112 vCPU-hours."]}}